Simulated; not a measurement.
{"formula": "CaSnTeO6", "space_group": "P-31c", "property": "band gap under pressure", "method": {"name": "r²SCAN, from cells of slightly less and more volume with the shape and atoms relaxed, at 0 K", "program": "dft", "known_error": "In our tests of r²SCAN on nine mostly stiff crystals without moments, the gap's dE/d ln V was on average 1.0 eV from the measured one and its dE/dP 7 meV per GPa, though a soft crystal's error per GPa can be many times that."}, "notes": ["The slopes leave out spin–orbit coupling, which can change them.", "The remaining notes are on the crystal's structure and ground state.", "The gap in r²SCAN is typically 20 to 30% too narrow, by our tests."], "values": {"gap_slope_with_pressure_meV_per_GPa": 40.0, "gap_slope_with_log_volume_eV": -3.8, "least_direct_gap_slope_with_log_volume_eV": -4.04, "hydrostatic_bulk_modulus_GPa": 95.0}, "structure": {"cell": {"a": 5.285, "c": 9.99}, "sites": [["Ca", "2b", 0, 0, 0], ["Sn", "2c", "1/3", "2/3", 0.25], ["Te", "2d", "2/3", "1/3", 0.25], ["O", "12i", 0.0191, 0.3767, 0.6413]], "relaxed_in": "r²SCAN", "starting_structure": "a calculated one from the Alexandria database"}, "ground_state": {"method": "r²SCAN", "program": "dft", "energy_above_hull_meV_per_atom": 0, "band_gap_eV": 3.48, "band_gap_with_spin_orbit_eV": 3.49, "magnetic_order": "none"}, "notes_on_the_results": {"notes": ["With 2% less and more volume (steps of 0.02 in ln V), and the shape and atoms relaxed, the pressure changes by +1.98 and −1.82 GPa, which is a bulk modulus of 95.0 GPa. Each 1% of volume changes a by 0.15% and c by 0.70%.", "The r²SCAN gap changes by +76 meV when squeezed and by −76 meV when stretched, so dE/d ln V is −3.80 eV and dE/dP is 40.0 meV per GPa.", "The least direct gap changes by +81 meV when squeezed and by −81 meV when stretched, so its dE/d ln V is −4.04 eV and its dE/dP is 42.6 meV per GPa."]}, "run_times": {"this_property": ["r²SCAN relaxation in a fixed cell, 5 runs (18 atoms, 196 k-points): from 11 s (1 step) to 16 s (4 steps) on 16 vCPUs, summing to 66 s.", "r²SCAN single point with band energies, 3 runs (18 atoms, 48 k-points, bands at 32 k-points): 18 s each on 4 vCPUs (Intel Xeon), summing to 54 s.", "Together these used 21 vCPU-minutes."]}}